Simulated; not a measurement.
{"formula": "Cs2KYF6", "space_group": "Fm-3m", "property": "Seebeck coefficient against doping and temperature", "of": {"carriers": "electrons"}, "method": {"name": "Boltzmann equation at a constant relaxation time, on HSE06's bands with spin–orbit coupling, as our own script fitted them to its levels and r²SCAN's", "program": "The DFT code and BoltzTraP2 26.3.1", "known_error": "In our only tests with gaps over 1 eV in r²SCAN, on three oxides and TiCoSb, whose gaps reach 2.2 eV, it fell short of all 14 measured coefficients, typically by a third."}, "notes": ["BoltzTraP2 interpolated the bands from 36 k-points that symmetry leaves distinct, and misses further points near the edges by about 2 meV.", "Each mass is that of one parabolic band with as many electrons and the same conductivity or Seebeck coefficient.", "While one sign of carrier conducts, the coefficient depends on how the relaxation time changes with energy, and not on its length. The second set of values has scattering in proportion to the density of states, which in doped crystals missed measurements by more, nearly always falling short, and sometimes had the wrong sign.", "The highest power factor is sought among the dopings of 10¹⁷ to 10²¹ per cm³ that give the coefficient the carriers' own sign, and leave the Fermi level within 0.5 eV of the gap.", "Doping only moves the Fermi level in the static crystal's bands, which is crude at 10²¹ per cm³. Phonon drag and polarons are left out, and whether the crystal can be so doped or so heated isn't calculated.", "The remaining notes are on the crystal's structure and ground state.", "The gap of a halide in r²SCAN is typically 25 to 35% too narrow, by our tests."], "caution": "Some of these results are doubtful; see the notes after them.", "structure": {"cell": {"a": 9.436}, "sites": [["Cs", "8c", 0.25, 0.25, 0.25], ["K", "4a", 0, 0, 0], ["Y", "4b", 0.5, 0.5, 0.5], ["F", "24e", 0.2704, 0, 0]], "relaxed_in": "r²SCAN", "starting_structure": "a measured one from the Crystallography Open Database"}, "values": {"net_doping_per_cm3": [1e+18, 1e+19, 1e+20, 1e+21], "seebeck_coefficient_microvolt_per_K": {"300 K": [-398, -208, -66, null], "600 K": [-488, -293, -120, null], "900 K": [-541, -345, -161, null]}, "seebeck_coefficient_with_scattering_by_density_of_states_microvolt_per_K": {"300 K": [-349, -166, -42, null], "600 K": [-440, -246, -84, null], "900 K": [-492, -296, -119, null]}, "conductivity_over_relaxation_time_1e18_per_ohm_m_s": {"300 K": [0.058, 0.58, 5.6, null], "600 K": [0.057, 0.57, 5.5, null], "900 K": [0.055, 0.55, 5.4, null]}, "fermi_level_above_the_conduction_band_bottom_eV": {"300 K": [-0.05, 0.02, 0.16, null], "600 K": [-0.16, -0.04, 0.14, null], "900 K": [-0.29, -0.11, 0.12, null]}, "conductivity_mass_in_electron_masses": {"300 K": [0.48, 0.49, 0.5, null], "600 K": [0.5, 0.5, 0.51, null], "900 K": [0.51, 0.51, 0.52, null]}, "seebeck_mass_in_electron_masses": {"300 K": [0.48, 0.48, 0.48, null], "600 K": [0.48, 0.48, 0.49, null], "900 K": [0.48, 0.48, 0.49, null]}, "highest_power_factor_over_relaxation_time_1e10_W_per_m_K2_s": {"300 K": 2.9, "600 K": 8.0, "900 K": 14}, "doping_at_that_power_factor_per_cm3": {"300 K": 3e+19, "600 K": 8e+19, "900 K": 1e+20}, "seebeck_coefficient_at_that_power_factor_microvolt_per_K": {"300 K": -131, "600 K": -132, "900 K": -138}, "gap_of_these_bands_eV": 8.76}, "ground_state": {"method": "r²SCAN", "program": "dft", "energy_above_hull_meV_per_atom": 0, "magnetic_order": "none"}, "notes_on_the_results": {"notes": ["The bands are r²SCAN's, corrected by a fit to HSE06's own levels at 36 k-points. Near the edges the fit misses a point that is left out of it by about 2 meV, on average.", "The bands have a gap of 8.76 eV, against a gap of 7.55 eV in r²SCAN with spin–orbit coupling.", "Within 0.3 eV of their bottom, the conduction bands have minima at Γ (one valley).", "A null Seebeck coefficient at one doping is where the Fermi level would lie over 0.5 eV beyond the gap, which wasn't calculated."]}, "run_times": {"this_property": ["r²SCAN+SOC single point with band energies, 2 runs (10 atoms, 4×4×4 k-mesh): 7 s (bands at 16 k-points) and 11 s (bands at 38 k-points) on 16 vCPUs (AMD EPYC).", "r²SCAN+SOC single point with band energies, 2 runs (10 atoms, 4×4×4 k-mesh): 13 s (bands at 4 k-points) and 15 s (bands at 10 k-points) on 4 vCPUs (AMD EPYC).", "Gaussian-process model of a hybrid's correction to the bands, 3 runs: 1 s each on 4 vCPUs, summing to 3 s.", "HSE06+SOC single point with band energies, 2 runs (10 atoms, 3×3×3 k-mesh, light settings): 44 s (bands at 12 k-points) and 58 s (bands at 20 k-points) on 16 vCPUs (AMD EPYC).", "BoltzTraP2, band interpolation and Boltzmann transport (10 atoms, 17 bands, 36 irreducible k-points): 8 s on 4 vCPUs (Intel Xeon).", "BoltzTraP2, band interpolation and search for valleys (10 atoms, 17 bands, 36 irreducible k-points): 3 s on 4 vCPUs (Intel Xeon).", "Together these used 35 vCPU-minutes."]}}